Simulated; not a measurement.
{"formula": "NaInTe", "space_group": "Cmcm", "property": "effective masses", "method": {"name": "r²SCAN+rVV10 without spin–orbit coupling or phonons, as the bare bands' conductivity masses, averaged over each edge's carriers at 300 K", "program": "The DFT code and BoltzTraP2 26.3.1"}, "notes": ["A carrier's mass is the harmonic mean over directions.", "The distance to the next band is the least at one k-point, among the states within 0.1 eV of the edge.", "Spin–orbit coupling on its heavy atoms can change the masses markedly.", "Coordinates of k are in the reciprocal axes of the conventional cell."], "caution": "Some of these results are doubtful; see the notes after them.", "values": {"electron_mass_mₑ": 0.14, "electron_masses_by_direction_mₑ": {"along c": 0.052, "along a": 0.91, "along b": 1.1}, "electron_density_of_states_mass_mₑ": 0.45, "effective_density_of_conduction_states_at_300_K_per_cm3": 7.5e+18, "conduction_bottom_at": "Γ", "distance_to_the_next_conduction_band_eV": 0.55, "hole_mass_mₑ": 0.098, "hole_masses_by_direction_mₑ": {"along c": 0.035, "along b": 0.71, "along a": 2.9}, "hole_density_of_states_mass_mₑ": 0.38, "effective_density_of_valence_states_at_300_K_per_cm3": 5.9e+18, "valence_top_at": "zone-boundary point k = (0, 1, 0)", "distance_to_the_next_valence_band_eV": 1.43}, "structure": {"cell": {"a": 4.196, "b": 17.653, "c": 5.079}, "sites": [["Na", "4c", 0, 0.1717, 0.25], ["In", "4c", 0, 0.966, 0.25], ["Te", "4c", 0, 0.3512, 0.25]], "relaxed_in": "r²SCAN+rVV10", "starting_structure": "a calculated one from the Alexandria database"}, "ground_state": {"method": "r²SCAN+rVV10", "program": "dft", "energy_above_hull_meV_per_atom": 7, "magnetic_order": "none"}, "notes_on_the_results": {"notes": ["The gap of these bands, 0.11 eV, is well under HSE06's with spin–orbit coupling, 0.32, so a light band's mass is probably too light.", "The interpolation failed our checks on a uniform k-mesh of 288 points, so these masses are from one of 770, with any finer points near the band edges.", "The remaining notes are on the crystal's structure and ground state.", "The crystal's relaxation began in space group P2_1/m with 6 atoms in the primitive cell, and ended within 0.03 Å of the higher symmetry of space group Cmcm.", "In r²SCAN+rVV10, a gap as narrow as this crystal's is often half the real one, or less."], "on_the_method": {"known_error": "These bands' gap is far from HSE06's, which our tests don't cover, and a light band's mass can then be off by a factor of two or more."}}, "run_times": {"this_property": ["r²SCAN+rVV10 single point with band energies, 2 runs (6 atoms, 120 k-points): 11 s (bands at 91 k-points) and 12 s (bands at 5 k-points) on 4 vCPUs (Intel Xeon).", "r²SCAN+rVV10 single point with band energies, 9 runs (6 atoms, 120 k-points): from 6 s (bands at 224 k-points) to 20 s (bands at 740 k-points) on 16 vCPUs, summing to 1.8 min.", "BoltzTraP2, band interpolation and Boltzmann transport (6 atoms, 3 bands, 523 irreducible k-points): 6 s on 4 vCPUs (AMD EPYC).", "BoltzTraP2, band interpolation and Boltzmann transport (6 atoms, 3 bands, 1,372 irreducible k-points): 2.4 min on 32 vCPUs (Intel Xeon).", "Together these used 1.8 vCPU-hours."]}}